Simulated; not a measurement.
{"formula": "Ba3P2Se8", "space_group": "P-3m1", "property": "large polarons", "method": {"name": "r²SCAN+rVV10, by Fröhlich's model and Feynman's solution of it, from the band masses, the Born charges and the vibrations at Γ, with the response to a field in r²SCAN", "program": "dft", "known_error": "In our tests on six simple semiconductors and halides, the electrons' coupling lay within 20% of the value that follows from measurements in five (listed by Devreese, arXiv:cond-mat/0004497) and was half of it in CuCl (whose measured phonon we took from memory), and holes, edges of d or f bands and compounds of Pb, Bi or Po weren't tested."}, "notes": ["Spin–orbit coupling is left out. Where an edge is made of the levels of Se, other than s levels, it can change that carrier's mass severalfold, and the other values change with the mass.", "Masses are in electron masses, at the polar phonons' energy from each band edge, and α is the Fröhlich coupling. The model leaves out short-range forces, which can trap a carrier whatever its α."], "caution": "Some of these results are doubtful; see the notes after them.", "values": {"electron_frohlich_coupling": null, "electron_polaron_binding_meV": null, "electron_polaron_mass_m_e": null, "hole_frohlich_coupling": null, "hole_polaron_binding_meV": null, "hole_polaron_mass_m_e": null, "mean_longitudinal_polar_phonon_meV": null}, "structure": {"cell": {"a": 6.94, "c": 9.024}, "sites": [["Ba", "1a", 0, 0, 0], ["Ba", "2d", "1/3", "2/3", 0.3751], ["P", "2d", "1/3", "2/3", 0.7847], ["Se", "2d", "1/3", "2/3", 0.0243], ["Se", "6i", 0.1648, 0.8352, 0.6893]], "relaxed_in": "r²SCAN+rVV10", "starting_structure": "a guess, made by putting other elements into another crystal's structure, and relaxing or resizing it with learned potentials"}, "ground_state": {"method": "r²SCAN+rVV10", "program": "dft", "energy_above_hull_meV_per_atom": 29, "magnetic_order": "none"}, "notes_on_the_results": {"notes": ["A vibration at Γ is imaginary, at 37i cm⁻¹, so the crystal would distort. That vibration's kinetic energy is 66% Se and 34% Ba.", "ε∞ is 5.90. What follows is for the undistorted crystal, and leaves out any vibration that stays imaginary with the long wave's own field. By the others, 1/ε∞ − 1/ε₀, as a mean over directions, is 0.0810. The longitudinal polar modes that screen most lie between 12 and 56 meV. One mean stands for them only roughly. Of all this, only ε∞ counts as a value.", "Electrons, at A: the conductivity mass is 0.34, and α uses ⟨√m⟩² = 0.35. Summed over the polar modes, α is 1.38, and with a mean phonon of 17 meV the length √(ħ/2mω) is 24.9 Å. The polaron is bound by 24.6 meV, and its mass is 0.45. None of these numbers for the electrons counts as a value, since the crystal would distort.", "Holes, at Γ: the conductivity mass is 0.61, and α uses ⟨√m⟩² = 0.77. Summed over the polar modes, α is 2.02, and with a mean phonon of 18 meV the length √(ħ/2mω) is 16.6 Å. The polaron is bound by 37.3 meV, and its mass is 1.1. With the band's anisotropy, the coupling is taken to add to the polaron's mass as α = 2.76 would in a round band. By direction and band, the masses run from about 0.39 to 6.0 or more, so one mass stands for them only roughly. At 0.35 Å⁻¹ from this edge the band is still within 0.02 eV of it, where even the heaviest fitted mass would put it 0.08 eV away. So the band is flatter along that way than the model takes it to be, or has another valley there, and these carriers' values are rough. None of these numbers for the holes counts as a value, since the crystal would distort.", "With so narrow a calculated gap, ε∞ and a light band's mass can be far off, and the polarons' values with them.", "The remaining notes are on the crystal's structure and ground state.", "Another structure of this formula, one from the Materials Project in space group P2_1/c, lies 22 meV per atom below the crystal.", "At its size, the gap in r²SCAN+rVV10 is typically 20 to 40% too narrow, by our tests, and can be under half the real one."]}, "run_times": {"this_property": ["r²SCAN+rVV10 finite-difference Γ-point phonons with their ground state, 2 runs (13 atoms): 90 s (72 k-points) and 5.9 min (288 k-points) on 16 vCPUs (Intel Xeon).", "r²SCAN DFPT permittivity and Born charges with their ground state (13 atoms, 72 k-points, 486-point k-mesh for the density and further k-points of its own for the field's response): 88 s on 16 vCPUs (Intel Xeon).", "r²SCAN+rVV10 single point with band energies, 2 runs (13 atoms, 72 k-points, bands at 56 k-points): 10 to 12 s each on 16 vCPUs (Intel Xeon).", "Together these used 2.5 vCPU-hours."]}}